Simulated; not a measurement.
{"formula": "FeTe2", "space_group": "Pnnm", "property": "relaxed structure and ground state", "method": {"name": "optB88-vdW", "program": "VASP 6.6.1", "in_general": "The crystal is relaxed with density functional theory in VASP, a plane-wave PAW code, using optB88-vdW, a nonlocal van der Waals functional, with spin. DFT starts from a learned potential's guess (PET-MAD or PET-OMat) where that lies near the starting structure, and from the starting structure too where the guess goes far. A few collinear magnetic orders are tried wherever a moment survives, and the relaxation keeps the starting symmetry unless such an order lowers it. All this is at 0 K, for perfectly ordered crystals, without zero-point energy, spin–orbit coupling or a Hubbard U. VASP gives the energies, forces and stresses, and our own optimiser moves the atoms and the cell, with the stress corrected for the finite cutoff.", "caveats": ["Spin–orbit coupling, which is left out, may narrow or close this gap. In our tests on 257 tellurides, pooled over methods from PBE and r²SCAN to hybrids and G₀W₀, it took 0.2 eV off the gap in the median, and up to 0.6."]}, "values": {"volume_Å3_per_atom": 21.6, "density_g_per_cm3": 7.97, "formation_energy_eV_per_atom": -0.17, "band_gap_eV": 0.05, "least_direct_gap_eV": 0.59, "magnetic_order": "none"}, "structure": {"cell": {"a": 5.29, "b": 6.286, "c": 3.897}, "sites": [["Fe", "2a", 0, 0, 0], ["Te", "4g", 0.2269, 0.361, 0]], "relaxed_in": "optB88-vdW", "starting_structure": "a calculated one from the Materials Project", "before_relaxation": {"space_group": "Pnnm", "cell": {"a": 5.244, "b": 6.243, "c": 3.874}, "sites": [["Fe", "2a", 0, 0, 0], ["Te", "4g", 0.2243, 0.3628, 0]]}}, "notes_on_the_results": {"notes": ["Relaxed FeTe₂: space group Pnnm, 6 atoms in the primitive cell, 21.60 Å³ per atom, 7.97 g/cm³", "Neighbours: Fe has 6 Te (2 at 2.57 and 4 at 2.58 Å) [FeTe₆ octahedron, angles 82 to 98°]. Te has 3 Fe (1 at 2.57 and 2 at 2.58 Å) and 1 Te at 2.97 Å. The shortest Fe–Fe distance is 3.90 Å.", "Formation energy: −0.170 eV per atom, from ferromagnetic bcc Fe (space group Im-3m) and trigonal Te (space group P3_121).", "Magnetism: no moments. No lower state came from starting with parallel or opposed spins.", "Band gap (optB88-vdW): 0.05 eV, indirect, from a point near k = (0.29, 0, 0) to the zone-boundary point k = (0, 0.5, 0.5). The least direct gap is 0.59 eV, at a point near k = (0.19, 0, 0). Spin–orbit coupling, which is left out, may narrow or close this gap. In our tests on 257 tellurides, pooled over methods from PBE and r²SCAN to hybrids and G₀W₀, it took 0.2 eV off the gap in the median, and up to 0.6. Here k is in the reciprocal axes of the conventional cell."]}, "run_times": {"this_calculation": ["The learned potential PET-OMat, first guess at the structure, which DFT may not use (6 atoms): 9 s on 4 vCPUs (AMD EPYC).", "VASP, optB88-vdW single point, 13 runs: from 39 s (6 atoms, 54 k-points, spin-polarised, light settings) to 6.8 min (6 atoms, 180 k-points, spin-polarised, light settings) on 16 vCPUs, summing to 40 min.", "The learned potential PET-OMat, finite-difference Hessian to precondition DFT's relaxation (6 atoms): 9 s on 4 vCPUs (Intel Xeon).", "VASP, optB88-vdW relaxation (6 atoms, 160 k-points, 4 steps): 2.4 min on 16 vCPUs (Intel Xeon).", "VASP, optB88-vdW single point with band energies (6 atoms, 180 k-points, bands at 233 k-points): 96 s on 16 vCPUs (Intel Xeon).", "Together these used 12 vCPU-hours."]}}